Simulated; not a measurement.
{"formula": "CuHg2GaTe4", "space_group": "I-42m", "property": "effective masses", "method": {"name": "r²SCAN+rVV10 without spin–orbit coupling or phonons, as the bare bands' conductivity masses, averaged over each edge's carriers at 300 K", "program": "The DFT code and BoltzTraP2 26.3.1", "known_error": "Our tests don't cover masses that fail their checks, or that are from a gap under 0.1 eV."}, "notes": ["Carrier masses, by BoltzTraP2 on the DFT code's bands in r²SCAN+rVV10 without spin–orbit coupling, whose gap is 0.08 eV. They are averaged over the carriers in all of a band edge's valleys at 300 K, with one relaxation time. The figures in these notes are only a guide, and aren't given as values.", "The remaining notes are on the crystal's structure and ground state.", "r²SCAN+rVV10 puts Cu's and Ag's filled d levels too high, so such a compound's gap is typically 0.6 to 1.1 eV too narrow, and can close."], "caution": "Some of these results are doubtful; see the notes after them.", "values": {"electron_mass_mₑ": null, "hole_mass_mₑ": null}, "structure": {"cell": {"a": 6.215, "c": 12.687}, "sites": [["Cu", "2a", 0, 0, 0], ["Hg", "4d", 0, 0.5, 0.25], ["Ga", "2b", 0, 0, 0.5], ["Te", "8i", 0.245, 0.245, 0.1118]], "relaxed_in": "r²SCAN+rVV10", "starting_structure": "a calculated one, made by putting other elements into a structure from the Materials Project or the Crystallography Open Database and relaxing it with the learned potential PET-OMat"}, "ground_state": {"method": "r²SCAN+rVV10", "program": "dft", "energy_above_hull_meV_per_atom": 13, "magnetic_order": "none"}, "notes_on_the_results": {"notes": ["Electrons, whose edge lies at Γ: 0.021 mₑ in the ab plane and 0.035 along c, with a harmonic mean of 0.024. Their density-of-states mass, with all bands and valleys, is 0.019 mₑ. At the edge's own wavevector, the next band lies 1.70 eV higher. Among the states within 0.1 eV of the edge, that vertical distance falls to about 1.60 eV.", "Holes, whose edge lies at Γ: 0.37 mₑ in the ab plane and 0.45 along c, with a harmonic mean of 0.39. Their density-of-states mass, with all bands and valleys, is 0.84 mₑ. Two bands meet at the edge.", "With a gap under 0.1 eV the masses are unsure, since a slight error in the levels could close it, or change a light mass greatly.", "The remaining notes are on the crystal's structure and ground state.", "Another structure of this formula, one from Alexandria in space group I-4, lies 13 meV per atom below the crystal."]}, "run_times": {"this_property": ["r²SCAN+rVV10 single point with band energies (8 atoms, 200 k-points, bands at 27 k-points): 27 s on 4 vCPUs (AMD EPYC).", "r²SCAN+rVV10 single point with band energies, 5 runs (8 atoms, 200 k-points): from 22 s (bands at 107 k-points) to 36 s (bands at 320 k-points) on 16 vCPUs (AMD EPYC), summing to 2.5 min.", "BoltzTraP2, band interpolation and Boltzmann transport (8 atoms, 4 bands, 572 irreducible k-points): 11 s on 4 vCPUs (AMD EPYC).", "Together these used 43 vCPU-minutes."]}}